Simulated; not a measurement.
{"step": "Ta(C2H5)(CH3)3Cl* + H* → Ta(CH3)3Cl* + C2H6*", "face": "Al₃Ta(110)", "about": "Part of a network of reactions for the thermal atomic layer deposition of Al3Ta on itself. The slab was cut from the crystal at rev-vdW-DF2's lattice (a = 3.846, c = 8.550 Å), and is 8.1 Å thick, with its lowest 57% of atoms held and Al outermost. In rev-vdW-DF2 it had the lowest surface energy of 23 endings of 9 low-index faces that aren't polar, each in its smallest cell, at chemical potentials midway between those of the film's equilibria with its two neighbouring solids. In rev-vdW-DF2's tests of this slab with Cl, CO and an adatom, a finer k-mesh than the energies' moved an energy of adsorption by up to 0.01 eV (0.7%), a wider cell (where the site was the same) by 0.01 eV (0.6%), and more held layers by 0.04 eV (2.3%), where the percentages are of those energies' mean size.", "method": "Plane-wave PAW DFT in our DFT code. rev-vdW-DF2 made the structures and vibrations, from starts that learned potentials proposed, and r²SCAN+rVV10, optB88-vdW and RPBE are single points on those structures. optB88-vdW is close kin to rev-vdW-DF2, so their agreement shows little, and RPBE has no dispersion, so it binds large fragments too weakly. A star marks what is adsorbed. Each fragment is alone in its cell on a clean face, where a film that grows is crowded and rough. Energies are electronic, with no zero-point energy unless they say so. The slab is Al66Ta18, with its lowest 48 atoms held, in a cell of 1.40 nm² by 27.5 Å, with a dipole correction. Its k-mesh is 2×2 shifted for structures and 3×3 for energies, which are extrapolated from a Gaussian smearing of 0.2 eV. Each energy had a search for lower electronic states. rev-vdW-DF2's also tested for a magnet, and the other methods have spin only where it found one. Wavenumbers are with the slab held still, so by the reduced mass the stretch of a bond to one of its atoms is too low, by up to about half where that atom is much the lighter. Reactants and products are each at their lowest found, and apart, from runs that aren't among those timed here. Atoms count as bonded within 1.22 times the sum of their covalent radii plus 0.1 Å, and hollows of different stacking aren't told apart.", "search": "The learned potential PET-MAD began 36 scans and 80 guesses with the bonds half made, and refined the lowest, which it also tried at 24 other places. Another learned potential climbed from 32 copies of the lowest tops. DFT tried 4 of the lowest paths, and a lower one may exist. Moves between sites and conformers are taken to be faster than the step. One calculator jumped between all these structures, which is the likely cause of any warning on its trajectory's energy.", "known_errors": ["Against 15 barriers of small molecules on Ru, Rh, Ir and NiAl, derived from measurements (three are those of functionals that match molecular beams, one of them RPBE), the mean absolute error was 0.41 eV (46% of the mean size) in rev-vdW-DF2, 0.50 (55%) in r²SCAN+rVV10, 0.35 (39%) in optB88-vdW and 0.16 (18%) in RPBE. On average rev-vdW-DF2 put the 7 from the gas 0.56 eV (77%) too low, the 5 splittings on the surface 0.29 eV (31%) too low and the 3 recombinations 0.28 eV (22%) too high. In rev-vdW-DF2, 29 differences between them of over 0.2 eV (0.87 on average) were 58% off, and 86% had the right sign. So rev-vdW-DF2 missed our pass mark (0.2 eV and 25%, with differences under 50% off and 85% right in sign). RPBE met it. Trends between faces are barely tested. No measured case had a halogen, a precursor or a large ligand, or was on Mo or a silicide.", "In all 26 whole reactions that were checked against tabulated enthalpies (of metal halides, carbonyls and RuO₄), all four methods put the way from the gaseous precursor to the film too far uphill, by a mean 1.6 to 1.9 eV a molecule (47% to 57% of the mean size). Their spread doesn't show this error, and how it's shared among the steps is unknown.", "A random 162 steps were searched again on PET-MAD alone, about three times as hard and from another seed. In rev-vdW-DF2 its top was over 0.1 eV lower (about 14% of a typical barrier) in 24, and that much higher in 11. Only 10 of the lower ones were converged saddles that lead to the products, and those were at most 0.5 eV lower.", "As a test of the program alone, VASP made r²SCAN+rVV10 single points on the same structures for 1099 steps of smaller fragments without spin. Its barriers differed from our DFT code's by a mean 0.004 eV (0.6% of their mean size), and by at most 0.03."], "outcome": "On the lowest proposed path DFT couldn't converge this step's saddle, so the barrier is only an estimate, which may be too high or too low. The top is no stationary point: DFT relaxed it with its reacting coordinates held where PET-MAD's path was highest, and with springs on any other bond within the adsorbate that was about to part. ", "reaction_energy_eV": {"rev-vdW-DF2": -1.45, "r²SCAN+rVV10": -1.48, "optB88-vdW": -1.43, "RPBE": -1.97, "range": "0.54 eV, 34% of their mean size (0.05 eV without RPBE)", "signs": "agree"}, "in_rev-vdW-DF2": {"apart": {"Ta(C2H5)(CH3)3Cl*": "Ta to 4 Al and 1 Ta; C to 1 Al (×3); Cl to 1 Al", "H*": "H to 2 Al", "Ta(CH3)3Cl*": "Ta to 4 Al and 1 Ta; C to 1 Al (×3); Cl to 1 Al", "C2H6*": "no bond to the slab"}, "at_the_top": {"bonds_to_the_slab_Å": {"Ta1–Al(s)": [2.79, 2.86, 3.01, 3.33], "Ta1–Ta(s)": [2.91], "C9–Al(s)": [2.12], "C13–Al(s)": [2.09], "Cl21–Al(s)": [2.29]}, "own_bonds_Å": {"Ta1–C2": 2.46, "C2–C5": 1.53, "Ta1–C9": 2.52, "Ta1–C13": 2.66, "Ta1–C17": 2.26, "Ta1–Cl21": 2.69, "Ta1–H22": 1.83}, "bader_charge_e": -1.98, "bader_charges_e": {"Ta1": 1.27, "C2": -0.23, "C5": 0.02, "C9": -0.69, "C13": -0.69, "C17": -0.41, "Cl21": -0.78}, "work_function_eV": {"clean": 4.01, "with_it": 3.88}, "d_band_centre_of_the_bonded_atoms_when_clean_eV": 0.47, "largest_move_of_a_slab_atom_Å": 0.23, "wavenumbers_cm-1": "774i 57 66 74 86 97 107 113 147 165 193 210 222 236 245 261 271 289 343 390 399 408 439 455 489 526 554 599 658 666 735 751 817 942 988 1044 1175 1191 1194 1218 1274 1343 1351 1361 1375 1390 1397 1411 1423 1435 1448 1710 2860 2888 2904 2906 2918 2939 2958 2966 2979 2984 2985 3002 3007 3012", "structure_Å": "Ta1 0.00 0.00 1.69; C2 -1.39 0.80 3.55; H3 -2.43 0.45 3.49; H4 -1.45 1.90 3.69; C5 -0.72 0.19 4.78; H6 -0.71 -0.91 4.74; H7 -1.26 0.47 5.70; H8 0.32 0.54 4.90; C9 0.69 2.39 2.13; H10 -0.03 3.21 2.05; H11 0.55 1.90 3.10; H12 1.71 2.81 2.21; C13 0.89 -2.43 2.30; H14 0.29 -3.35 2.40; H15 0.49 -1.78 3.10; H16 1.93 -2.63 2.62; C17 2.13 0.07 2.43; H18 2.68 1.03 2.41; H19 2.80 -0.68 1.98; H20 2.03 -0.20 3.50; Cl21 -2.00 -1.73 2.19; H22 -1.40 1.12 2.08; Ta(s) -0.23 -0.25 -1.20; Al(s) 1.12 -2.38 0.23; Al(s) -1.65 1.77 0.16; Al(s) -1.66 -2.36 0.02; Al(s) 1.16 1.97 0.10"}}, "notes_on_the_results": {"doubts": ["The minimum just before the top, with the reactants side by side, lies 0.17 eV below them apart, so the barrier from there is that much higher."]}, "run_times": ["a search for a fragment's poses with the learned potential PET-MAD (105 atoms): 1,329 s on 16 vCPUs (AMD EPYC).", "a search for a step's saddles with the learned potential PET-MAD (106 atoms): 4,985 s on 16 vCPUs (AMD EPYC).", "rev-vdW-DF2 search for a saddle and its ends in our DFT code, with the learned potential PET-MAD choosing the steps, 2 runs (106 atoms): 365 to 10,305 s each on 16 vCPUs (AMD EPYC, Intel Xeon).", "rev-vdW-DF2 relaxation of a slab in our DFT code (84 atoms): 35 s on 16 vCPUs (AMD EPYC).", "rev-vdW-DF2 single point on a slab in our DFT code, with a search for lower electronic states, 3 runs (84 to 106 atoms): 17 to 321 s each on 16 vCPUs (AMD EPYC).", "r²SCAN+rVV10 single point on a slab in our DFT code, with a search for lower electronic states, 2 runs (84 to 106 atoms): 101 to 594 s each on 16 vCPUs (AMD EPYC, Intel Xeon).", "optB88-vdW single point on a slab in our DFT code, with a search for lower electronic states, 2 runs (84 to 106 atoms): 38 to 170 s each on 16 vCPUs (AMD EPYC, Intel Xeon).", "RPBE single point on a slab in our DFT code, with a search for lower electronic states, 2 runs (84 to 106 atoms): 43 to 55 s each on 16 vCPUs (AMD EPYC).", "searches for saddles and their ends with a learned potential, and not DFT (106 atoms): 23 s on one shared H100.", "rev-vdW-DF2 force constants of an adsorbate by finite differences in our DFT code, 4 runs (106 atoms): 469 to 2,007 s each on 16 vCPUs (AMD EPYC, Intel Xeon)."]}